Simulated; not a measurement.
{"material": "amorphous Zr₆₄Si₃₆", "nominal_atomic_percent": {"Si": 36.0, "Zr": 64.0}, "how_its_cells_were_made": "The learned potential PET-MAD-S 1.6 cooled 6 melts of about 100 atoms (starting temperature 2600 to 2800 K) at 28 to 31 K/ps, with its pressure corrected to DFT's, to 45% of their starting temperature, and then to 300 K in a few ps. VASP, in r²SCAN at one k-point, without spin, then relaxed each glass's atoms and volume at 0 K. So fast a quench leaves more disorder than a real glass has, and the composition may really crystallise or unmix.", "cell": "Number 6 of 6. One cell's values scatter about the glass's.", "atoms_in_the_cell": {"Si": 36, "Zr": 64}, "structure": {"method": "A learned potential's quench, relaxed in r²SCAN by VASP.", "cubic_cell_side_angstrom": 12.547, "positions_angstrom": {"Si": [[6.9, 4.4, 9.73], [10.87, 8.5, 1.03], [2.52, 11.74, 5.02], [9.73, 3.09, 12.19], [9.08, 3.7, 6.81], [11.82, 7.68, 4.4], [6.93, 6.92, 10.24], [6.43, 8.54, 7.55], [8.29, 9.75, 3.66], [5.37, 5.62, 6.21], [0.94, 3.72, 1.14], [4.75, 3.6, 4.93], [3.17, 4.78, 1.7], [5.63, 1.24, 1.31], [2.55, 12.39, 12.4], [10.23, 10.53, 10.78], [1.43, 10.84, 2.78], [4.0, 8.6, 8.87], [8.2, 1.05, 6.53], [6.49, 10.1, 12.32], [1.79, 9.23, 7.77], [3.77, 3.61, 7.59], [1.8, 8.61, 12.0], [1.86, 7.31, 4.52], [12.27, 11.6, 9.98], [10.43, 7.03, 8.2], [3.58, 7.49, 1.38], [4.86, 11.72, 4.66], [12.19, 5.65, 10.45], [3.78, 12.51, 8.93], [12.46, 3.31, 4.96], [6.88, 6.18, 2.48], [3.6, 5.04, 10.94], [10.84, 12.54, 1.89], [11.66, 1.43, 9.05], [11.22, 11.29, 5.98]], "Zr": [[10.91, 1.61, 6.47], [10.53, 5.45, 5.37], [7.38, 4.8, 4.71], [8.38, 1.31, 1.56], [9.74, 8.79, 5.92], [6.98, 2.73, 11.89], [6.72, 7.79, 4.93], [5.86, 10.3, 9.61], [1.62, 5.96, 12.35], [7.91, 6.01, 7.67], [0.5, 5.37, 3.28], [1.86, 7.19, 9.57], [3.81, 1.23, 6.32], [0.04, 10.73, 0.13], [3.68, 7.72, 6.36], [3.3, 2.7, 0.0], [0.85, 9.71, 5.31], [12.22, 3.17, 11.27], [8.68, 4.46, 1.65], [2.36, 10.47, 10.17], [1.05, 12.0, 7.51], [11.44, 4.32, 8.11], [11.22, 10.16, 3.23], [0.87, 8.24, 2.07], [9.12, 10.55, 1.0], [5.0, 12.47, 11.59], [7.01, 10.84, 6.03], [6.42, 3.19, 7.16], [4.58, 8.02, 11.4], [0.74, 1.03, 1.2], [4.06, 10.59, 7.01], [6.36, 11.4, 2.4], [0.29, 7.02, 6.88], [9.13, 2.66, 4.32], [11.23, 5.72, 0.59], [5.64, 5.52, 12.52], [3.7, 9.36, 3.74], [1.63, 1.06, 10.28], [9.01, 2.41, 9.24], [4.3, 6.11, 3.71], [8.35, 7.52, 0.03], [3.59, 10.2, 0.86], [5.65, 3.64, 2.29], [4.77, 5.92, 8.77], [11.25, 2.77, 2.32], [0.17, 0.43, 4.23], [7.95, 12.17, 11.07], [2.24, 4.92, 5.94], [2.37, 2.91, 3.53], [3.47, 0.29, 2.57], [6.33, 1.36, 4.38], [8.7, 8.83, 9.27], [11.72, 8.18, 11.08], [9.44, 7.3, 3.01], [6.46, 0.43, 8.47], [9.35, 5.45, 10.61], [9.64, 11.87, 8.31], [11.71, 9.55, 8.3], [10.69, 0.59, 11.66], [1.8, 4.28, 9.29], [9.23, 12.25, 4.22], [4.74, 2.68, 9.83], [1.16, 2.34, 7.28], [6.12, 8.57, 1.89]]}}, "density": {"method": "The volume that VASP's r²SCAN gave after the learned potential's quench.", "known_error": "Against 31 measured amorphous metals it was 3% high on average, and its root-mean-square error in a change was 9%.", "g_per_cm3": 5.76}, "resistivity": {"method": "Calculated by the Kubo–Greenwood formula, in r²SCAN without spin, by our plane-wave PAW DFT code, at 500 eV on a shifted 3×3×3 mesh. The formula's delta function is broadened to a half-width of 0.1 eV at 1/e of its height. The conductivity is averaged over the axes. The structure is VASP's relaxed one, with no thermal motion, so the temperature enters only by the Fermi function. Spin–orbit coupling, localisation beyond the cell, and a real sample's impurities, voids and surfaces are left out.", "known_error": "It narrowly missed our bar on 93 measured amorphous metals with under 40% of Mn, Fe and Co. It was about 10% low on average, and the root-mean-square error of the logarithm was 26% (32% among films), against 53% for one constant. By a split made afterwards, the 71 that are based on transition metals give 21% against 28%, with 83% of clearly different pairs in the right order, where our bar is 85%. All ten that measure over 300 µΩ cm came out at 0.4 to 0.7 of that. Only one of the 93 held nitrogen, and none was a boride or phosphide of an early transition metal.", "cautions": ["Some of these results are doubtful; see the notes after them."], "at_300_k_microohm_cm": 221.0, "at_other_broadenings_microohm_cm": {"0.05 eV": 246.0, "0.2 eV": 213.0, "0.4 eV": 205.0}, "notes_on_the_results": {"cautions": ["In this cell, the program found no broadening at which the conductivity is level at 300 K.", "The ten checked alloys that were calculated at over 200 µΩ cm came out at 0.5 to 1.4 of their measured values, and mostly too low."]}}, "density_of_states": {"method": "Our sums over the same levels, in r²SCAN without spin, by our plane-wave PAW DFT code, each broadened by exp(−x²/s²) with s = 0.15 eV, and counting both spins.", "known_error": "It wasn't checked against measurements. A measured Sommerfeld coefficient is larger than the bare one, by the electrons' coupling to vibrations and spins.", "at_the_fermi_level_per_ev_and_atom": 0.67}, "run_times": ["r²SCAN ground state and Kubo–Greenwood sums in our DFT code (100 atoms): 168 s on 16 vCPUs (AMD EPYC)."]}